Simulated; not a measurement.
{"formula": "LiMn3Al2O6(OH)6", "space_group": "C2/m", "property": "effective masses", "method": {"name": "r²SCAN+U+rVV10 without spin–orbit coupling or phonons, as the bare bands' conductivity masses, averaged over each edge's carriers at 300 K", "program": "The DFT code and BoltzTraP2 26.3.1"}, "notes": ["The layers lie in the ab plane.", "A carrier's mass is the harmonic mean over directions.", "The distance to the next band is the least at one k-point, among the states within 0.1 eV of the edge.", "The moments are held in their order, which a real crystal may have lost at 300 K. Another order, even of nearly the same energy, can halve or double a heavy mass.", "Values are capped at 50 mₑ. A heavier mass is only rough, and the interpolation's noise can make it far too light.", "The calculated cell is nearly 6 copies of a smaller one. That folds the bands, so the next band can be the same one, brought from another wavevector.", "These masses can depend strongly on the U, and with the same U two codes differed by a quarter in one of our tests. Real carriers in such a crystal may hop as small polarons, which are left out.", "The remaining notes are on the crystal's structure and ground state.", "In our tests on oxides, the gap in r²SCAN with a U missed measured ones by 0.5 eV on average, and was about as often too wide as too narrow.", "r²SCAN+U+rVV10 can choose the wrong magnetic order, or give one to a crystal that really has none."], "caution": "Some of these results are doubtful; see the notes after them.", "structure": {"cell": {"a": 5.1, "b": 8.65, "c": 9.555, "beta": 100.19}, "sites": [["Li", "2a", 0, 0, 0], ["Mn", "2d", 0, 0.5, 0.5], ["Mn", "4h", 0, 0.1649, 0.5], ["Al", "4g", 0, 0.3329, 0], ["O", "4i", 0.1682, 0, 0.6093], ["O", "4i", 0.3275, 0, 0.8964], ["O", "8j", 0.2051, 0.331, 0.6002], ["O", "8j", 0.2156, 0.1803, 0.1042], ["H", "4i", 0.2686, 0, 0.7936], ["H", "8j", 0.2419, 0.1748, 0.2074]], "relaxed_in": "r²SCAN+U+rVV10 (U = 1.7 eV on Mn)", "starting_structure": "a calculated one from the Materials Project"}, "values": {"electron_mass_mₑ": 3.1, "electron_masses_by_direction_mₑ": {"along b": 1.7, "along a": 2.7, "normal to the ab plane": "over 50"}, "electron_mass_within_layers_mₑ": 2.1, "electron_density_of_states_mass_mₑ": 3.9, "effective_density_of_conduction_states_at_300_K_per_cm3": 2e+20, "distance_to_the_next_conduction_band_of_its_spin_eV": 0.12, "hole_mass_mₑ": 25, "hole_masses_by_direction_mₑ": {"along b": 13, "along a": 24, "normal to the ab plane": "over 50"}, "hole_mass_within_layers_mₑ": 17, "hole_density_of_states_mass_mₑ": 19, "effective_density_of_valence_states_at_300_K_per_cm3": 2.1e+21, "distance_to_the_next_valence_band_of_its_spin_eV": 1.18}, "ground_state": {"method": "r²SCAN+U+rVV10", "program": "dft", "energy_above_hull_meV_per_atom": 0, "magnetic_order": "antiferromagnetic"}, "notes_on_the_results": {"notes": ["Electrons: 1.70 mₑ along b, 2.69 along a and 830 normal to the ab plane, with a harmonic mean of 3.13. Within the layers the mass runs from 1.70 mₑ along b to 2.69 along a, with a harmonic mean of 2.09. Their density-of-states mass, with all bands and valleys, is 3.95 mₑ. At the edge's own wavevector, the next band of its spin lies 0.25 eV higher. Among the states within 0.1 eV of the edge, that vertical distance falls to about 0.12 eV.", "Holes: 13.1 mₑ along b, 24.0 along a and 4500 normal to the ab plane, with a harmonic mean of 25.4. Within the layers the mass runs from 13.1 mₑ along b to 24.0 along a, with a harmonic mean of 17.0. Their density-of-states mass, with all bands and valleys, is 19.2 mₑ. At the edge's own wavevector, the next band of its spin lies 1.34 eV lower. Among the states within 0.1 eV of the edge, that vertical distance falls to about 1.18 eV.", "The gap of these bands, 1.23 eV, is well under HSE06's, 2.55, but HSE06 can overstate the gaps of such compounds, so either may be the nearer."], "on_the_method": {"known_error": "We have no test on magnets or on bands as narrow as its electrons' and holes', whose masses depend strongly on the functional and the U, and whose real carriers often hop as small polarons."}}, "run_times": {"this_property": ["r²SCAN+U+rVV10 single point with band energies, 6 runs (48 atoms, 120 k-points, spin-polarised): from 26 s (bands at 1 k-point) to 2.3 min (bands at 320 k-points) on 16 vCPUs, summing to 9.2 min.", "BoltzTraP2, band interpolation and Boltzmann transport (48 atoms, 10 bands, 423 irreducible k-points): 6 s on 4 vCPUs (AMD EPYC).", "Together these used 2.4 vCPU-hours."]}}